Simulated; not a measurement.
{"formula": "MnNb3Se8", "space_group": "P-6m2", "property": "electric field gradients and quadrupole couplings", "method": {"name": "r²SCAN+rVV10", "program": "dft", "known_error": "In our tests on 74 crystals, none a known magnet or with a U, 83 quadrupole couplings lay typically 10% from the measured ones, but small ones can be far off, and in four salts with nearly degenerate d orbitals Fe's Mössbauer splittings were mostly 1.6 to 3 times too large."}, "notes": ["The gradients are for atoms at rest. Vzz is the tensor's principal value of largest size. A coupling is the size of eQVzz/h, for the isotope's tabulated quadrupole moment Q (Stone, IAEA, INDC(NDS)-0833, 2021). A site's number counts its element's sites in the structure's order.", "The remaining notes are on the crystal's structure and ground state.", "Without a U, r²SCAN+rVV10 can turn an insulating sulfide or selenide with moments into a metal, as r²SCAN did GaV₄S₈ in our tests, though most such metals had no gap in HSE06 either.", "r²SCAN+rVV10 can give a metal moments that are too large, or that the real one lacks, and can choose the wrong order."], "caution": "Some of these results are doubtful; see the notes after them.", "values": {"sites": {"Mn": {"Vzz_1e21_V_per_m2": 1.6, "asymmetry": 0.31, "isotope": "55Mn", "quadrupole_coupling_size_MHz": 12.8, "highest_NQR_line_MHz": 3.77}, "Nb1": {"Vzz_1e21_V_per_m2": -7.91, "asymmetry": 0.01, "Vzz_axis": "along c", "isotope": "93Nb", "quadrupole_coupling_size_MHz": 61.2, "highest_NQR_line_MHz": 10.2}, "Nb2": {"Vzz_1e21_V_per_m2": -7.63, "asymmetry": 0.02, "Vzz_axis": "along c", "isotope": "93Nb", "quadrupole_coupling_size_MHz": 59.1, "highest_NQR_line_MHz": 9.84}, "Se1": {"Vzz_1e21_V_per_m2": -6.43, "asymmetry": 0.0}, "Se2": {"Vzz_1e21_V_per_m2": 5.8, "asymmetry": 0.23}, "Se3": {"Vzz_1e21_V_per_m2": -4.99, "asymmetry": 0.01}, "Se4": {"Vzz_1e21_V_per_m2": -6.04, "asymmetry": 0.0}}}, "structure": {"cell": {"a": 3.477, "c": 25.189}, "sites": [["Mn", "1a", 0, 0, 0], ["Nb", "1d", "1/3", "2/3", 0.5], ["Nb", "2g", 0, 0, 0.2435], ["Se", "2g", 0, 0, 0.4338], ["Se", "2h", "1/3", "2/3", 0.058], ["Se", "2i", "2/3", "1/3", 0.1776], ["Se", "2i", "2/3", "1/3", 0.3098]], "relaxed_in": "r²SCAN+rVV10", "starting_structure": "a calculated one, made by putting other elements into a structure from the Materials Project or the Crystallography Open Database and relaxing it with the learned potential PET-OMat"}, "ground_state": {"method": "r²SCAN+rVV10", "program": "dft", "energy_above_hull_meV_per_atom": 32, "magnetic_order": "ferrimagnetic"}, "notes_on_the_results": {"notes": ["By Löwdin's projections, Nb1's d orbitals hold 4.06 electrons, and dxy + dx²−y² − (dxz + dyz)/2 − dz² is −0.02, with z along the axis of Vzz; Nb2's d orbitals hold 4.07 electrons, and dxy + dx²−y² − (dxz + dyz)/2 − dz² is −0.03, with z along the axis of Vzz. These counts move charge from anions to cations, so they compare only between sites with like neighbours, and to about 0.03 electron. A positive imbalance makes Vzz more positive, but uneven p orbitals, which aren't counted, often outweigh it.", "At Mn, Se1, Se2, Se3 and Se4, a coarser mesh of k-points may change the gradient by up to a quarter, or by 0.04 × 10²¹ V/m² where it is small.", "The gradients are those of the magnetic state, whose order, uneven filling of the orbitals or slight distortion can give a site a gradient or an asymmetry that the structure's symmetry forbids. Where it makes a site's atoms differ, the largest is given. Vzz runs from +1.55 to +1.60 at Mn and from +5.41 to +5.80 at Se2. An NQR line leaves out the hyperfine field of that order, which would split it.", "The remaining notes are on the crystal's structure and ground state.", "In its magnetic order, a distortion shifts atoms by up to 0.04 Å, which is averaged out in the structure that is given."]}, "run_times": {"this_property": ["r²SCAN+rVV10 single point with electric field gradients, 2 runs (48 atoms, spin-polarised): 12 min (48 k-points) and 36 min (112 k-points) on 16 vCPUs (AMD EPYC).", "r²SCAN+rVV10 single point (48 atoms, 96 k-points, spin-polarised): 39 min on 16 vCPUs (AMD EPYC).", "Together these used 23 vCPU-hours."]}}